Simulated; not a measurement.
{"formula": "SrCa(O2)2", "space_group": "C2", "property": "Seebeck coefficient against doping and temperature", "of": {"carriers": "electrons"}, "method": {"name": "Boltzmann equation at a constant relaxation time, on r²SCAN's bands with spin–orbit coupling", "program": "The DFT code and BoltzTraP2 26.3.1"}, "notes": ["BoltzTraP2 interpolated the bands from 593 k-points that symmetry leaves distinct, and misses further points near the edges by about 1 meV.", "Each mass is that of one parabolic band with as many electrons and the same conductivity or Seebeck coefficient.", "The values without an axis are for grains of all orientations side by side. In so low a symmetry the axes are the conductivity's principal ones, which are found anew at each doping and temperature.", "While one sign of carrier conducts, the coefficient depends on how the relaxation time changes with energy, and not on its length. The second set of values has scattering in proportion to the density of states, which in doped crystals missed measurements by more, nearly always falling short, and sometimes had the wrong sign.", "Doping only moves the Fermi level in the static crystal's bands, which is crude at 10²¹ per cm³. Phonon drag and polarons are left out, and whether the crystal can be so doped or so heated isn't calculated.", "The remaining notes are on the crystal's structure and ground state.", "The gap in r²SCAN is typically 20 to 30% too narrow, by our tests."], "caution": "Some of these results are doubtful; see the notes after them.", "structure": {"cell": {"a": 7.008, "b": 3.729, "c": 7.229, "beta": 118.41}, "sites": [["Sr", "2a", 0, 0, 0], ["Ca", "2b", 0, 0.2978, 0.5], ["O", "4c", 0.2298, -0.0021, 0.8198], ["O", "4c", 0.2502, 0.7995, 0.6507]], "relaxed_in": "r²SCAN", "starting_structure": "a calculated one from the Open Quantum Materials Database"}, "values": {"net_doping_per_cm3": [1e+18, 1e+19, 1e+20, 1e+21], "seebeck_coefficient_microvolt_per_K": {"300 K": [-625, -427, -233, -73], "600 K": [-706, -508, -311, -129], "900 K": [-752, -553, -356, -166]}, "seebeck_coefficient_with_scattering_by_density_of_states_microvolt_per_K": {"300 K": [-582, -385, -198, -52], "600 K": [-668, -470, -275, -97], "900 K": [-712, -514, -317, -128]}, "seebeck_coefficient_by_axis_microvolt_per_K": {"best conducting": {"300 K": [-627, -429, -234, -72], "600 K": [-706, -507, -310, -127], "900 K": [-749, -551, -353, -162]}, "second": {"300 K": [-617, -420, -229, -79], "600 K": [-710, -512, -316, -136], "900 K": [-760, -561, -364, -175]}, "third": {"300 K": [-620, -422, -228, -73], "600 K": [-706, -508, -312, -135], "900 K": [-760, -562, -365, -180]}}, "conductivity_over_relaxation_time_1e18_per_ohm_m_s": {"300 K": [0.021, 0.21, 2.1, 19], "600 K": [0.02, 0.2, 2.0, 19], "900 K": [0.019, 0.19, 1.9, 18]}, "conductivity_over_relaxation_time_by_axis_1e18_per_ohm_m_s": {"best conducting": {"300 K": [0.05, 0.49, 4.9, 46], "600 K": [0.047, 0.47, 4.6, 44], "900 K": [0.044, 0.44, 4.3, 41]}, "second": {"300 K": [0.0084, 0.084, 0.81, 7.6], "600 K": [0.0078, 0.078, 0.77, 7.6], "900 K": [0.0075, 0.075, 0.75, 7.3]}, "third": {"300 K": [0.0054, 0.054, 0.53, 4.6], "600 K": [0.0049, 0.049, 0.49, 4.6], "900 K": [0.0047, 0.047, 0.47, 4.6]}}, "fermi_level_above_the_conduction_band_bottom_eV": {"300 K": [-0.12, -0.06, 0.0, 0.12], "600 K": [-0.3, -0.18, -0.06, 0.11], "900 K": [-0.5, -0.32, -0.14, 0.08]}, "conductivity_mass_in_electron_masses": {"300 K": [1.3, 1.3, 1.4, 1.5], "600 K": [1.4, 1.4, 1.4, 1.5], "900 K": [1.5, 1.5, 1.5, 1.6]}, "seebeck_mass_in_electron_masses": {"300 K": [2.8, 2.8, 2.7, 2.5], "600 K": [2.6, 2.6, 2.6, 2.5], "900 K": [2.5, 2.5, 2.5, 2.4]}, "highest_power_factor_over_relaxation_time_1e10_W_per_m_K2_s": {"300 K": 13, "600 K": 32, "900 K": 48}, "doping_at_that_power_factor_per_cm3": {"300 K": 3e+20, "600 K": 7e+20, "900 K": 1e+21}, "seebeck_coefficient_at_that_power_factor_microvolt_per_K": {"300 K": -150, "600 K": -154, "900 K": -166}, "gap_of_these_bands_eV": 3.58}, "ground_state": {"method": "r²SCAN", "program": "dft", "energy_above_hull_meV_per_atom": 18, "magnetic_order": "none"}, "notes_on_the_results": {"notes": ["The bands have a gap of 3.58 eV, against a gap of 3.58 eV without spin–orbit coupling.", "Within 0.3 eV of their bottom, the conduction bands have minima at a point near k = (0, 0.12, 0) (2 valleys). Here k is in the reciprocal axes of the conventional cell. Valleys with a barrier of under 15 meV between them count as one.", "The highest power factor is sought among the dopings of 10¹⁷ to 10²¹ per cm³ that give the coefficient the carriers' own sign, and leave the Fermi level within 0.5 eV of the gap. At 900 K it is still rising at one of those limits."], "on_the_method": {"known_error": "In our only tests with gaps over 1 eV in r²SCAN, on three oxides and TiCoSb, whose gaps reach 2.2 eV, it fell short of all 14 measured coefficients, typically by a third."}}, "run_times": {"this_property": ["r²SCAN+SOC single point with band energies, 3 runs (6 atoms, 120 k-points): from 17 s (bands at 141 k-points) to 31 s (bands at 302 k-points) on 16 vCPUs (AMD EPYC), summing to 71 s.", "BoltzTraP2, band interpolation and Boltzmann transport (6 atoms, 12 bands, 593 irreducible k-points): 15 s on 4 vCPUs (AMD EPYC).", "BoltzTraP2, band interpolation and search for valleys (6 atoms, 12 bands, 593 irreducible k-points): 10 s on 4 vCPUs (AMD EPYC).", "Together these used 21 vCPU-minutes."]}}